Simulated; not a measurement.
{"formula": "SrPdCd2", "space_group": "Cmcm", "property": "phonon-limited electrical resistivity", "method": {"name": "Harmonic phonons and their coupling to the electrons by linear response in r²SCAN, without spin–orbit coupling, and then the Boltzmann equation, whose result our own script scales to the converged plasma energy", "program": "dft", "known_error": "In our tests it gave 0.35 to 1.6 times the measured resistivities of 37 compounds, and typically 0.85 times."}, "notes": ["The mesh of phonons stands for a supercell 13 Å wide. The electrons' smearing of 0.4 eV, with which the phonons were calculated, can hide a weak charge-density wave. For the sums over the Fermi surface, the phonons and their coupling were interpolated onto a much denser mesh.", "The resistivity that is given without an axis is the inverse of the conductivity's mean over directions, the mean free path is a mean too, and the plasma energy a root mean square.", "In our tests on 20 superconductors, λ in r²SCAN was typically 1.5 times the value inferred from experiment."], "caution": "Some of these results are doubtful; see the notes after them.", "values": {"resistivity_300K_microohm_cm": 22, "resistivity_by_axis_300K_microohm_cm": {"a": 22, "b": 35, "c": 16}, "resistivity_rise_300K_percent_per_K": 0.34, "resistivity_77K_microohm_cm": 4.8, "resistivity_of_8nm_wire_along_best_of_three_axes_300K_microohm_cm": 27, "current_weighted_mean_free_path_300K_nm": 8.3, "drude_lifetime_300K_fs": 10, "electronic_thermal_conductivity_by_wiedemann_franz_300K_W_per_m_K": 33, "plasma_energy_eV": 4.6, "plasma_energy_by_axis_eV": {"a": 4.6, "b": 3.6, "c": 5.5}, "root_mean_square_fermi_speed_1e6_m_per_s": 0.58, "states_of_both_spins_at_fermi_level_per_eV_per_atom": 0.57, "electron_phonon_coupling_lambda": 0.43, "transport_electron_phonon_coupling": 0.41, "phonon_energy_below_which_half_of_the_transport_coupling_lies_meV": 9.7, "phonon_energy_below_which_half_of_the_resistivity_at_77K_lies_meV": 8.7}, "structure": {"cell": {"a": 4.451, "b": 10.663, "c": 8.113}, "sites": [["Sr", "4c", 0, 0.062, 0.25], ["Pd", "4c", 0, 0.7776, 0.25], ["Cd", "8f", 0, 0.3499, 0.0562]], "relaxed_in": "r²SCAN", "starting_structure": "a calculated one from the Materials Project"}, "ground_state": {"method": "r²SCAN", "program": "dft", "energy_above_hull_meV_per_atom": 0, "magnetic_order": "none"}, "notes_on_the_results": {"notes": ["In μΩ cm, the resistivity is 1207 times the transport coupling, λ_tr, over the square of the plasma energy in eV, times 0.99 for how fully 300 K excites the phonons, and times 0.97 for the rest: the current favours the states that scatter least, and the bands change within kT of the Fermi level. The rise with temperature and the value at 77 K are by Ziman's formula, which at 77 K lay 10 to 80% above the full Boltzmann equation in our tests.", "The wire is a square one along c, the best of three directions at right angles, whose walls scatter every electron diffusely. Wires in other directions may differ: in our two tests on cubic metals, they gave up to 7% more in NiAl, and about twice as much in ReO₃.", "The mean free path isn't scaled to the converged plasma energy, and its convergence with the mesh for the Fermi surface wasn't checked. With an eighth of the points on the mesh for the Fermi surface, the resistivity comes out within 1%, and the wire's differs by under 1%. The full mesh's density of states is within 3% of the converged one. The phonons' own mesh wasn't refined. At q = (0, 0, 0.5), q = (0, 1, 0.5) and q = (0.5, 0.5, 0) in the reciprocal axes of the cell that is given, where a distortion would double the primitive cell, the phonons are merely interpolated, so an instability there could be missed.", "The remaining notes are on the crystal's structure and ground state.", "Learned potentials relaxed some other structures of this formula and put them higher, and DFT didn't calculate them, so one may still be lower."]}, "run_times": {"this_property": ["r²SCAN single point, 2 runs (8 atoms): 8 s (75 k-points) and 26 s (480 k-points) on 4 vCPUs (AMD EPYC).", "r²SCAN relaxation (8 atoms, 240 k-points, 2 steps): 7 s on 16 vCPUs (AMD EPYC).", "r²SCAN DFPT electron–phonon coupling with its ground state, Boltzmann resistivity and Eliashberg equations (8 atoms, 96 k-points, 12-point q-mesh, 2,592-point fine k- and q-mesh): 91 min on 60 vCPUs (Intel Xeon).", "Together these used 91 vCPU-hours."]}}